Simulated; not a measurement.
{"formula": "Ru2TiGe", "space_group": "Fm-3m", "property": "Bader charges", "method": {"name": "r²SCAN, with Bader's analysis of the density", "program": "our DFT code", "known_error": "In our tests on over 100 crystals, our DFT code's and VASP's mean charges of an element differed by 0.01 e in the median, and by about 0.3 e at most, in perchlorates, where our DFT code's match a calculation with all the electrons."}, "notes": ["A Bader charge is not an oxidation state: in a salt it's usually smaller, and in an alloy it also counts how the atoms share the space.", "Our own script averages the atoms' charges, and gives any maximum of the density on a bond between two like atoms of a non-metal or metalloid to those atoms.", "The remaining notes are on the crystal's structure and ground state.", "In an intermetallic compound, boride, carbide or silicide of a transition metal, the gap in r²SCAN can be too wide as well as too narrow."], "values": {"mean_charges_e": {"Ru": -0.78, "Ti": 1.46, "Ge": 0.1}, "mean_basin_volumes_Å3": {"Ru": 16.6, "Ti": 8.7, "Ge": 13.1}}, "structure": {"cell": {"a": 6.039}, "sites": [["Ru", "8c", 0.25, 0.25, 0.25], ["Ti", "4a", 0, 0, 0], ["Ge", "4b", 0.5, 0.5, 0.5]], "relaxed_in": "r²SCAN", "starting_structure": "a calculated one from the Materials Cloud three-dimensional crystals database, as copied in the data set Massive Atomic Diversity"}, "ground_state": {"method": "r²SCAN", "program": "our DFT code", "energy_above_hull_meV_per_atom": 0, "magnetic_order": "none"}, "run_times": {"this_property": ["Our DFT code, r²SCAN single point with Bader charges (4 atoms, 16×16×16 k-mesh): 6 s on 4 vCPUs (AMD EPYC)."]}}